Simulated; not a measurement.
{"formula": "MgSiO3", "space_group": "C2/c", "property": "Raman spectrum", "method": {"name": "harmonic modes at Γ, from force constants, Born charges and Raman tensors by perturbation theory in r²SCAN, with Placzek's formula for a powder's areas at 532 nm and 300 K, off resonance", "program": "The DFT code, with our own scripts for the modes, their symmetries and their areas", "known_error": "In our tests on 40 insulators, half of 110 measured Raman lines were met within 1.4%, and nine in ten within 7%; the line of largest area was the one that is measured strongest in 8 of 10 crystals (whose spectra we took from memory), and no efficiency was set against a measured one."}, "notes": ["Strongest means of largest area. Widths aren't calculated, and a narrow line may stand taller.", "Only a few kinds of bond are examined in naming a mode's motion, so it may also stretch others.", "The remaining notes are on the crystal's structure and ground state.", "A real form can lie above another if it is made at high pressure or temperature. DFT can also misrank two forms, as r²SCAN puts rutile above anatase, and hcp Co above bcc.", "The gap in r²SCAN is typically 20 to 30% too narrow, by our tests."], "caution": "Some of these results are doubtful; see the notes after them.", "values": {"lines_allowed_by_symmetry": 30, "strongest_line_cm-1": 677, "strongest_line_percent_of_area": 24, "strongest_line_efficiency_1e-9_per_cm_per_sr": 17, "total_efficiency_1e-9_per_cm_per_sr": 71, "lines": [{"frequency_cm-1": 168, "symmetry": "Ag", "area_percent_of_strongest": 18, "kinetic_energy_and_motion": "O 56%, Si 44%"}, {"frequency_cm-1": 171, "symmetry": "Bg", "area_percent_of_strongest": 2, "kinetic_energy_and_motion": "Si 35%, O 33%, Mg 32%"}, {"frequency_cm-1": 205, "symmetry": "Bg", "area_percent_of_strongest": "<1", "kinetic_energy_and_motion": "Mg 68%, O 26%"}, {"frequency_cm-1": 219, "symmetry": "Ag", "area_percent_of_strongest": 1, "kinetic_energy_and_motion": "Mg 44%, O 33%, Si 23%"}, {"frequency_cm-1": 223, "symmetry": "Bg", "area_percent_of_strongest": 3, "kinetic_energy_and_motion": "O 68%, Mg 27%"}, {"frequency_cm-1": 236, "symmetry": "Bg", "area_percent_of_strongest": 5, "kinetic_energy_and_motion": "Mg 53%, O 38%"}, {"frequency_cm-1": 250, "symmetry": "Ag", "area_percent_of_strongest": 27, "kinetic_energy_and_motion": "O 42%, Mg 39%, Si 19%"}, {"frequency_cm-1": 306, "symmetry": "Ag", "area_percent_of_strongest": 4, "kinetic_energy_and_motion": "O 51%, Mg 31%, Si 18%"}, {"frequency_cm-1": 320, "symmetry": "Bg", "area_percent_of_strongest": "<1", "kinetic_energy_and_motion": "O 50%, Mg 35%"}, {"frequency_cm-1": 328, "symmetry": "Ag", "area_percent_of_strongest": 8, "kinetic_energy_and_motion": "O 65%, Mg 31%"}, {"frequency_cm-1": 353, "symmetry": "Bg", "area_percent_of_strongest": 2, "kinetic_energy_and_motion": "O 60%, Mg 32%"}, {"frequency_cm-1": 367, "symmetry": "Ag", "area_percent_of_strongest": 14, "kinetic_energy_and_motion": "O 65%, Mg 26%"}, {"frequency_cm-1": 379, "symmetry": "Bg", "area_percent_of_strongest": 3, "kinetic_energy_and_motion": "O 59%, Si 24%, Mg 16%"}, {"frequency_cm-1": 388, "symmetry": "Ag", "area_percent_of_strongest": 4, "kinetic_energy_and_motion": "O 83%, Mg 16%"}, {"frequency_cm-1": 398, "symmetry": "Bg", "area_percent_of_strongest": "<1", "kinetic_energy_and_motion": "O 61%, Mg 28%"}, {"frequency_cm-1": 450, "symmetry": "Ag", "area_percent_of_strongest": 63, "kinetic_energy_and_motion": "O 93%"}, {"frequency_cm-1": 459, "symmetry": "Bg", "area_percent_of_strongest": "<1", "kinetic_energy_and_motion": "O 56%, Mg 37%"}, {"frequency_cm-1": 491, "symmetry": "Bg", "area_percent_of_strongest": "<1", "kinetic_energy_and_motion": "O 55%, Mg 36%"}, {"frequency_cm-1": 529, "symmetry": "Ag", "area_percent_of_strongest": 3, "kinetic_energy_and_motion": "O 61%, Si 37%"}, {"frequency_cm-1": 535, "symmetry": "Bg", "area_percent_of_strongest": 5, "kinetic_energy_and_motion": "O 75%, Mg 23%"}, {"frequency_cm-1": 540, "symmetry": "Ag", "area_percent_of_strongest": 5, "kinetic_energy_and_motion": "O 77%, Si 18%"}, {"frequency_cm-1": 594, "symmetry": "Bg", "area_percent_of_strongest": 2, "kinetic_energy_and_motion": "O 67%, Si 23%"}, {"frequency_cm-1": 677, "symmetry": "Ag", "area_percent_of_strongest": 100, "kinetic_energy_and_motion": "O 71%, Si 26%"}, {"frequency_cm-1": 756, "symmetry": "Bg", "area_percent_of_strongest": 3, "kinetic_energy_and_motion": "Si 66%, O 33%; stretches Si–O"}, {"frequency_cm-1": 842, "symmetry": "Ag", "area_percent_of_strongest": 10, "kinetic_energy_and_motion": "O 78%, Si 22%; stretches Si–O"}, {"frequency_cm-1": 884, "symmetry": "Bg", "area_percent_of_strongest": 1, "kinetic_energy_and_motion": "O 80%, Si 20%; stretches Si–O"}, {"frequency_cm-1": 920, "symmetry": "Bg", "area_percent_of_strongest": 1, "kinetic_energy_and_motion": "O 81%, Si 18%; stretches Si–O"}, {"frequency_cm-1": 1001, "symmetry": "Ag", "area_percent_of_strongest": 85, "kinetic_energy_and_motion": "O 68%, Si 31%; stretches Si–O"}, {"frequency_cm-1": 1032, "symmetry": "Ag", "area_percent_of_strongest": 40, "kinetic_energy_and_motion": "O 59%, Si 41%; stretches Si–O"}, {"frequency_cm-1": 1041, "symmetry": "Bg", "area_percent_of_strongest": 6, "kinetic_energy_and_motion": "O 58%, Si 42%; stretches Si–O"}], "optical_modes_by_where_symmetry_allows_them": {"Raman": "14Ag + 16Bg", "infrared": "13Au + 14Bu"}, "mean_electronic_permittivity": 2.78}, "measured": ["Measured on MgSiO3 (Pbca): electronic permittivity 2.69 (along b, 60 K, polarised infrared reflectance).", "Measured on MgSiO3 (Pbca): electronic permittivity 2.76 (along a, 60 K, polarised infrared reflectance)."], "structure": {"cell": {"a": 9.39, "b": 8.818, "c": 4.993, "beta": 102.45}, "sites": [["Mg", "4e", 0, 0.0958, 0.25], ["Mg", "4e", 0, 0.7286, 0.25], ["Si", "8f", 0.2017, 0.4095, 0.2853], ["O", "8f", 0.1211, 0.2656, 0.1322], ["O", "8f", 0.1218, 0.0916, 0.6408], ["O", "8f", 0.1469, 0.4419, 0.5785]], "relaxed_in": "r²SCAN", "starting_structure": "a calculated one from the Materials Project"}, "ground_state": {"method": "r²SCAN", "program": "dft", "energy_above_hull_meV_per_atom": 9, "magnetic_order": "none"}, "notes_on_the_results": {"notes": ["The line at 1001 cm⁻¹ is 85% as strong as the strongest, so a small error could make them change places.", "In the vibration at 677 cm⁻¹, with the largest move of an atom taken as 0.1 Å, the first-order changes of length include +0.01 to +0.08 Å for Si–O (1.59 to 1.68 Å long, and changing most at 1.68) and −0.07 to −0.01 Å for Mg–O (2.00 to 2.33 Å long, and changing most at 2.33).", "For the three strongest lines, the sites with at least 15% of the kinetic energy are: O3 (47%), Si (26%) and O2 (17%) in the Ag line at 677 cm⁻¹; O2 (58%) and Si (31%) in the Ag line at 1001 cm⁻¹; O1 (41%), O3 (27%) and O2 (24%) in the Ag line at 450 cm⁻¹. An element's sites are numbered in the structure's order.", "A separate calculation of its harmonic spectrum, by frozen waves, found no imaginary mode at its own wavevectors.", "The remaining notes are on the crystal's structure and ground state.", "The crystal lies 9 meV per atom above another structure of this formula, a measured one (COD 1548551) in space group P2_1/c."]}, "run_times": {"this_property": ["r²SCAN DFPT Γ-point phonons, permittivity and Born charges with their ground state (20 atoms, 48 k-points, further k-points of its own for the field's response): 43 s on 16 vCPUs (AMD EPYC).", "r²SCAN DFPT Raman tensors and χ⁽²⁾ with their ground state (20 atoms, 36 k-points, further k-points of its own for the field's response): 59 s on 16 vCPUs (Intel Xeon).", "Together these used 27 vCPU-minutes."]}}